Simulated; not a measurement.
{"formula": "KCu2VCl8", "space_group": "P-1", "property": "effective masses", "method": {"name": "r²SCAN+rVV10 without spin–orbit coupling or phonons, as the bare bands' conductivity masses, averaged over each edge's carriers at 300 K", "program": "The DFT code and BoltzTraP2 26.3.1"}, "notes": ["A carrier's mass is the harmonic mean over directions.", "The distance to the next band is the least at one k-point, among the states within 0.1 eV of the edge.", "The moments are held in their order, which a real crystal may have lost at 300 K. Another order, even of nearly the same energy, can halve or double a heavy mass.", "Values are capped at 50 mₑ. A heavier mass is only rough, and the interpolation's noise can make it far too light.", "The remaining notes are on the crystal's structure and ground state.", "r²SCAN binds monovalent Cu in halides too weakly against divalent Cu and the metal, by 0.3 to 0.5 eV for each Cu atom in our tests against measurement. So it makes the real CuCl, CuBr and CuI unstable, and halides with less Cu too stable.", "Without a U, the gap in r²SCAN+rVV10 of a compound with moments on an open d shell can be several times too narrow.", "r²SCAN+rVV10 can choose the wrong magnetic order, or give one to a crystal that really has none."], "caution": "Some of these results are doubtful; see the notes after them.", "structure": {"cell": {"a": 5.932, "b": 6.391, "c": 8.089, "alpha": 72.06, "beta": 80.49, "gamma": 84.23}, "sites": [["K", "1a", 0, 0, 0], ["Cu", "2i", 0.4754, 0.5257, 0.8099], ["V", "1g", 0, 0.5, 0.5], ["Cl", "2i", 0.0834, 0.5129, 0.7743], ["Cl", "2i", 0.1605, 0.8234, 0.3688], ["Cl", "2i", 0.3521, 0.3053, 0.4586], ["Cl", "2i", 0.5069, 0.7718, 0.9581]], "relaxed_in": "r²SCAN+rVV10", "starting_structure": "a calculated one from the Alexandria database"}, "values": {"electron_mass_mₑ": 6.4, "electron_masses_by_direction_mₑ": {"along a": 2.2, "at 11° from c": "over 50", "at 2° from the normal to the ac plane": "over 50"}, "electron_density_of_states_mass_mₑ": 7.4, "effective_density_of_conduction_states_at_300_K_per_cm3": 5e+20, "distance_to_the_next_conduction_band_of_its_spin_eV": 0.03, "hole_mass_mₑ": 13, "hole_masses_by_direction_mₑ": {"at 5° from c": 7.0, "at 5° from a": 14, "normal to the ac plane": "over 50"}, "hole_density_of_states_mass_mₑ": 13, "effective_density_of_valence_states_at_300_K_per_cm3": 1.1e+21, "distance_to_the_next_valence_band_of_its_spin_eV": 0.24}, "ground_state": {"method": "r²SCAN+rVV10", "program": "dft", "energy_above_hull_meV_per_atom": 59, "magnetic_order": "antiferromagnetic"}, "notes_on_the_results": {"notes": ["Electrons: 2.24 mₑ along a, 53 at 11° from c and 390 at 2° from the normal to the ac plane, with a harmonic mean of 6.42. Their density-of-states mass, with all bands and valleys, is 7.38 mₑ. At the edge's own wavevector, the next band of its spin lies 0.15 eV higher. Among the states within 0.1 eV of the edge, that vertical distance falls to about 0.03 eV.", "Holes: 6.97 mₑ at 5° from c, 13.7 at 5° from a and 92 normal to the ac plane, with a harmonic mean of 13.2. Their density-of-states mass, with all bands and valleys, is 12.5 mₑ. At the edge's own wavevector, the next band of its spin lies 0.45 eV lower. Among the states within 0.1 eV of the edge, that vertical distance falls to about 0.24 eV.", "HSE06 puts a band edge in another valley, so the masses may differ from these.", "The gap of these bands, 0.20 eV, is well under HSE06's, 0.76, but HSE06 can overstate the gaps of such compounds, so either may be the nearer.", "The real crystal may be a metal, without these band edges.", "The magnetic cell is twice as large as the crystal's primitive cell. That folds the bands, so the next band can be the same one, brought from another wavevector."], "on_the_method": {"known_error": "We have no test on magnets or on bands as narrow as its electrons' and holes', whose masses depend strongly on the functional, and whose real carriers often hop as small polarons."}}, "run_times": {"this_property": ["r²SCAN+rVV10 single point with band energies, 6 runs (24 atoms, 84 k-points, spin-polarised): from 62 s (bands at 1 k-point) to 3.7 min (bands at 320 k-points) on 16 vCPUs, summing to 15 min.", "BoltzTraP2, band interpolation and Boltzmann transport (24 atoms, 12 bands, 372 irreducible k-points): 10 s on 4 vCPUs (AMD EPYC).", "Together these used 3.9 vCPU-hours."]}}